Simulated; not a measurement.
{"material": "PtSe₂ on HfSe₂", "family": "stacked monolayers of transition-metal dichalcogenides", "design": {"first": "HfSe2", "second": "PtSe2"}, "method": "VASP, version 6.6.1. Each free sheet is relaxed in r²SCAN+rVV10 within its structure type, after a rough relaxation in PBEsol. Its band edges against the vacuum are HSE06's, plus the shift that spin–orbit coupling gives them in r²SCAN. A common cell of the two, strained by up to about 3% and relaxed in r²SCAN+rVV10, gives the binding energy, the spacing, and the dipole that joining makes, which is added to the free sheets' offsets.", "check_against_measurements": {"summary": "Five measured barriers for electrons, all between dichalcogenides of Mo, W or Pt, were missed by 0.07 eV on average, and the difference between two that share a sheet by 0.13 eV, against 0.29 for predicting no change. Three are differences of excitons' energies that neglect their binding, so are probably too small (Baranowski 2017, Catanzaro 2023, Zhao 2024), one is converted from a valence offset (Li 2021, with Goryca 2019's gaps), and the only one from tunnelling spectra was missed by 0.26 eV (Zhang 2025). No polar sheet, no sheet of Zr, Hf or Pd, and no gap or binding energy was checked.", "properties": {"barrier for electrons": {"bar": "missed, with only five measured junctions and four independent changes, where it asks for six of each (their error in a change was 0.13 eV, against 0.29 for predicting none)", "least_change_taken_as_resolved": "0.3 eV"}}, "failed": {"barrier for holes": "an error in a change of 1.12 eV, against a bar of 0.35 and 1.07 for predicting no change, mostly through three doubtful measurements among nine"}}, "no_result": "The electrons did not reach self-consistency.", "run_times": ["r²SCAN+rVV10 relaxation of a free sheet in VASP, on 9×9 k-points, 2 runs (3 atoms): 258 to 416 s each on 16 vCPUs (AMD EPYC, Intel Xeon).", "r²SCAN and HSE06 bands of a free sheet in VASP, on 12×12 k-points, 2 runs (3 atoms): 101 to 106 s each on 16 vCPUs (AMD EPYC, Intel Xeon).", "r²SCAN bands of a free sheet with spin–orbit coupling in VASP, on 24×24 k-points, 2 runs (3 atoms): 111 to 241 s each on 16 vCPUs (AMD EPYC).", "a step, with no result: 3,758 s on 16 vCPUs (AMD EPYC)."]}